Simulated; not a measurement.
{"formula": "GaBr2F", "space_group": "Pnna", "property": "refractive index and optical absorption", "method": {"name": "r²SCAN+rVV10 by independent particles, moved to HSE06's gap, without excitons, local fields, phonons or spin–orbit coupling", "program": "dft", "known_error": "In our tests on 54 crystals with direct gaps over 1.2 eV, it missed the refractive index measured below the gap by 3% on average, while Abbe numbers were about a quarter too high, and absorption near the edge was often only half the measured."}, "notes": ["Local fields would lower the index and the absorption most for light polarised perpendicular to its chains.", "The onsets rest on HSE06's gap, which is too narrow in such halides, and leave out excitons, which lower a real edge and so take back part of that error. In our tests on five, that gap lay from 1.5 eV under the measured edge of absorption to 0.3 above it.", "The remaining notes are on the crystal's structure and ground state.", "The gap of a halide in r²SCAN+rVV10 is typically 25 to 35% too narrow, by our tests."], "caution": "Some of these results are doubtful; see the notes after them.", "values": {"refractive_index_at_long_wavelengths": 1.7, "electronic_permittivity": 2.88, "refractive_index_at_589_nm": 1.73, "refractive_index_at_589_nm_by_polarisation": {"along a": 1.8, "along b": 1.71, "along c": 1.66}, "birefringence_at_long_wavelengths": 0.132, "birefringence_at_589_nm": 0.145, "abbe_number": 33, "onset_of_direct_absorption_at_1_per_μm_eV": 4.54, "onset_above_band_gap_eV": 0.16, "onset_of_direct_absorption_at_10_per_μm_eV": 5.37, "direct_absorption_at_589_nm_per_μm": 0, "efficiency_of_an_ideal_solar_cell_0.5_μm_thick_by_direct_absorption_percent": 0.0}, "structure": {"cell": {"a": 6.467, "b": 4.517, "c": 15.566}, "sites": [["Ga", "4c", 0.25, 0, 0.1648], ["Br", "8e", -0.0108, 0.2503, 0.1027], ["F", "4d", 0.3637, 0.25, 0.25]], "relaxed_in": "r²SCAN+rVV10", "starting_structure": "a calculated one from the Alexandria database"}, "ground_state": {"method": "r²SCAN+rVV10", "program": "dft", "energy_above_hull_meV_per_atom": 60, "magnetic_order": "none"}, "notes_on_the_results": {"notes": ["Every transition is moved up by 0.81 eV, which makes the least direct gap 4.38 eV, as in HSE06. That is also its band gap.", "The transition across r²SCAN+rVV10's least direct gap, at Γ, is weak: its Kane energy 2|p|²/m is 0.05 eV, as a mean over polarisations (0.00 along a, 0.15 along b and 0.00 along c). The first transition at that point whose mean Kane energy is 1 eV or more lies 0.11 eV higher.", "Some polarisation reaches 1 per μm at 4.50 eV, and at 4.71 eV all of them do, a spread of 0.21 eV. By axis, it is first reached at 4.55 eV along a, 4.50 eV along b and 4.71 eV along c.", "Up to 11 eV, the mean ε₂, smoothed by 0.1 eV, has peaks of 3.4 at 7.4 eV and 4.0 at 8.6 eV.", "Spin–orbit coupling, which is left out, narrows the band gap by 0.07 eV, and may move the onsets by as much."]}, "run_times": {"this_property": ["HSE06 single point with band energies (16 atoms, 18 k-points, bands at 6 k-points): 23 s on 16 vCPUs (Intel Xeon).", "r²SCAN+rVV10 single point with independent-particle optics (16 atoms, 40 k-points, 20-point k-mesh for the optics, 149 bands, k·p interpolation between the k-points): 1.9 min on 4 vCPUs (Intel Xeon).", "r²SCAN+rVV10 single point with independent-particle optics (16 atoms, 40 k-points, 1 k-point for the optics, 40 empty bands): 65 s on 4 vCPUs (Intel Xeon).", "Together these used 18 vCPU-minutes."]}}